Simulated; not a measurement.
{"formula": "Pb2IBrF2", "space_group": "P4mm", "property": "band gap", "method": {"name": "HSE06, without phonons or spin–orbit coupling, but for the values that name the coupling", "program": "dft", "known_error": "In our tests on ten halides of Tl or Pb, HSE06 without spin–orbit coupling missed the measured gap by 0.3 eV on average, either way."}, "notes": ["The change that spin–orbit coupling makes to the gap is from HSE06 made self-consistent with it.", "In our tests on five halides of Tl or Pb, HSE06's gap with the coupling was 0.4 to 1.0 eV narrower than the measured one."], "caution": "The crystal's structure or ground state is in some doubt; see the notes after the results.", "values": {"band_gap_eV": 3.0, "gap_type": "direct", "valence_top_at": "Z", "conduction_bottom_at": "Z", "least_direct_gap_eV": 3.0, "band_gap_with_spin_orbit_eV": 2.57, "gap_type_with_spin_orbit": "indirect, but nearly direct", "least_direct_gap_with_spin_orbit_eV": 2.6}, "structure": {"cell": {"a": 4.193, "c": 8.175}, "sites": [["Pb", "1a", 0, 0, 0], ["Pb", "1b", 0.5, 0.5, 0.3519], ["I", "1a", 0, 0, 0.5451], ["Br", "1b", 0.5, 0.5, 0.8608], ["F", "2c", 0.5, 0, 0.1809]], "relaxed_in": "r²SCAN+rVV10", "starting_structure": "a calculated one, made by putting other elements into a structure from the Materials Project or the Crystallography Open Database and relaxing it with the learned potential PET-OMat"}, "ground_state": {"method": "r²SCAN+rVV10", "program": "dft", "energy_above_hull_meV_per_atom": 5, "band_gap_eV": 2.47, "band_gap_with_spin_orbit_eV": 2.08, "magnetic_order": "none"}, "notes_on_the_results": {"notes": ["The remaining notes are on the crystal's structure and ground state.", "The crystal's strongest bonds, judged by their lengths, formed layers before its relaxation, and now form a three-dimensional network."]}, "run_times": {"this_property": ["HSE06 single point with band energies, 2 runs (6 atoms, bands at 1 k-point): 8 s (32 k-points) and 13 s (64 k-points) on 16 vCPUs (AMD EPYC).", "HSE06+SOC single point with band energies (6 atoms, 32 k-points, bands at 1 k-point): 55 s on 16 vCPUs (AMD EPYC).", "Together these used 20 vCPU-minutes."]}}